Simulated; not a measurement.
{"formula": "LaNi2Al5", "space_group": "Immm", "property": "surface energy and work function", "of": {"face": "(0 1 1)", "terminations": ["La, with Al at 0.85 Å beneath it as cut", "Al, with Ni at 0.65 Å beneath it as cut"]}, "method": {"name": "r²SCAN on a slab", "program": "dft", "known_error": "In our r²SCAN tests, work functions were 0.2 eV too low on average and up to 0.7 (37 faces of 16 crystals), and five elements' mean surface energies within 21% of measurement; compounds' are untested."}, "notes": ["The slab has no spin, so any moment that Ni would take up at the face is left out.", "The surface stress is rough: in our test on one face of a metal, it went from 0.8 to 1.9 N/m with the mesh and the thickness.", "The cut breaks 29.2 La–Al (3.35 to 3.53 Å), 8.4 Al–Al (2.78 Å), 8.4 La–Ni (3.25 Å) and 8.4 Ni–Al (2.40 Å) bonds per nm², for the two new faces together.", "The slab's two sides differ, so its energy and stress are their means, and any pair of numbers is in the order of the terminations.", "The slab is bare and stoichiometric. A learned potential (PET-OMat) chose its cut and starting positions, from which r²SCAN relaxed it, with its middle held. A reconstruction may have been missed, and no other thickness was tried."], "values": {"mean_surface_energy_J_per_m2": 1.73, "work_function_eV": [2.4, 4.39], "mean_tensile_surface_stress_averaged_over_directions_N_per_m": 1.2, "outer_atoms_move_out_from_slab_middle_A": [{"La": -0.28}, {"Al": -0.16}]}, "structure": {"cell": {"a": 4.01, "b": 7.014, "c": 9.668}, "sites": [["La", "2a", 0, 0, 0], ["Ni", "4j", 0.5, 0, 0.2648], ["Al", "2d", 0.5, 0, 0.5], ["Al", "8l", 0, 0.1889, 0.3389]], "relaxed_in": "r²SCAN", "starting_structure": "a calculated one from the Materials Project", "slab": {"atoms": 24, "thickness_A": 17.0, "surface_cell": {"a": 4.01, "b": 6.3, "gamma": 71.4}}}, "ground_state": {"method": "r²SCAN", "program": "dft", "energy_above_hull_meV_per_atom": 0, "magnetic_order": "none"}, "notes_on_the_results": {"notes": ["Another cut of this face gives 1.68 J/m²."]}, "run_times": {"this_property": ["The learned potential PET-OMat, first guess at the structure, which DFT may not use (8 atoms): 11 s on 4 vCPUs (AMD EPYC).", "The learned potential PET-OMat, screening and relaxations of candidate slabs, 3 runs (at most 112 atoms): from 24 s (1 face) to 3.1 min (13 faces) on 16 vCPUs (AMD EPYC), summing to 4.2 min.", "r²SCAN relaxation in a fixed cell, 4 runs (cell with vacuum): from 39 s (48 atoms, 24 k-points, 4 steps) to 53 s (48 atoms, 36 k-points, 5 steps) on 16 vCPUs (AMD EPYC), summing to 3.0 min.", "r²SCAN single point, 8 runs: from 14 s (8 atoms, 1,664 k-points) to 76 s (24 atoms, 196 k-points, cell with vacuum) on 16 vCPUs (AMD EPYC), summing to 5.6 min.", "Together these used 3.4 vCPU-hours.", "These runs were for 4 cuts of its faces together."]}}